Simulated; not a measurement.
{"formula": "NaBa4CuO4(CO3)2", "space_group": "I-42m", "property": "elastic stiffness", "method": {"name": "r²SCAN, from the stresses under strains of about 1% with the atoms relaxed, at 0 K", "program": "dft", "known_error": "In our tests of r²SCAN on semiconductors and insulators without moments, the bulk modulus was typically 6% from the measured one (167 crystals), and the shear modulus 4%, mostly too high (57)."}, "notes": ["The constants are the independent ones, in Voigt's notation, with x along a and y in the plane of a and b.", "The first three moduli are a polycrystal's, as Hill's means of Reuss's and Voigt's bounds, and they give the sound speeds and the Debye temperature. The hydrostatic bulk modulus is a single crystal's, in the limit of zero pressure. The minimum conductivity is Cahill's estimate of what vibrations alone would carry in the same solid fully disordered, at high temperature, and isn't the crystal's.", "An elastically stable crystal can still have unstable vibrations.", "The remaining notes are on the crystal's structure and ground state.", "In our tests on oxides and fluorides of Cu or Ag that is beyond divalent, the gap in r²SCAN was typically 45 to 65% narrower than HSE06's, which may itself be too wide."], "structure": {"cell": {"a": 5.826, "c": 15.427}, "sites": [["Na", "2a", 0, 0, 0], ["Ba", "8h", 0, 0.5, 0.1173], ["Cu", "2b", 0, 0, 0.5], ["C", "4e", 0, 0, 0.2322], ["O", "4e", 0, 0, 0.148], ["O", "8i", 0.1367, 0.1367, 0.2722], ["O", "8i", 0.2229, 0.2229, 0.5024]], "relaxed_in": "r²SCAN", "starting_structure": "a calculated one from the Materials Project"}, "values": {"bulk_modulus_GPa": 76.5, "shear_modulus_GPa": 35.0, "young_modulus_GPa": 91.1, "poisson_ratio": 0.3, "elastically_stable": true, "elastic_constants_GPa": {"C11": 146, "C12": 49.4, "C13": 40.0, "C33": 139, "C44": 20.0, "C66": 52.1}, "density_g_per_cm3": 5.2, "hydrostatic_bulk_modulus_GPa": 76.5, "bulk_modulus_bounds_GPa": [76.5, 76.6], "shear_modulus_bounds_GPa": [31.5, 38.5], "universal_anisotropy_index": 1.1, "bulk_over_shear_modulus": 2.19, "young_moduli_along_x_y_z_GPa": [123, 123, 123], "linear_compressibilities_along_x_y_z_per_TPa": [4.14, 4.14, 4.8], "longitudinal_sound_speed_km_per_s": 4.87, "transverse_sound_speed_km_per_s": 2.59, "mean_sound_speed_km_per_s": 2.9, "debye_temperature_K": 353, "minimum_lattice_thermal_conductivity_W_per_m_K": 0.94}, "ground_state": {"method": "r²SCAN", "program": "dft", "energy_above_hull_meV_per_atom": 0, "magnetic_order": "none"}, "run_times": {"this_property": ["r²SCAN relaxation in a fixed cell for the elastic constants, 5 runs (18 atoms, 75 k-points): from 11 s (3 steps) to 24 s (6 steps) on 16 vCPUs (AMD EPYC), summing to 96 s."]}}